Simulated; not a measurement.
{"formula": "LaPt2In2", "space_group": "P2_1/m", "property": "relaxed structure and formation energy", "method": {"name": "r²SCAN", "program": "our DFT code", "known_error": "On alloys and other crystals with few anions or none in our tests, it missed measured formation enthalpies by 0.05 eV per atom and volumes by 1.5% on average. Its competing phases and elements may have used any of our builds. Put on one zero, their energies agreed within 0.13 meV per atom in nine of ten, but about one magnetic run in fifty ended in another state."}, "notes": ["A learned potential took the relaxation's first steps, and DFT finished it. No distortion of lower symmetry was looked for, except any that an order of spins or orbitals brings, so the crystal may be unstable against one.", "The values with spin–orbit coupling rest on a further run, with no atom moved. All the others leave it out. In our tests on six compounds, our DFT code and VASP differed by 0.01 eV per atom on average in the coupling's effect on the formation energy.", "The hull is built from a list of measured and predicted phases of these elements, in the same method. Most of those were relaxed by a learned potential and then loosely by DFT, which in a few left the potential's cell as it was.", "In our tests the cohesive energies of 22 transition metals missed by 0.4 eV per atom on average, and a compound carries its elements' errors in proportion.", "The states at the Fermi level are averaged over about 0.1 eV.", "A label such as La1 counts that element's sites, in the structure's order.", "The formation energy is relative to double hcp La, fcc Pt and tetragonal In.", "Our list of phases has no other structure of this formula, so none was compared."], "structure": {"cell": {"a": 10.369, "b": 4.521, "c": 10.361, "beta": 117.34}, "sites": [["La", "2e", 0.045, 0.25, 0.2912], ["La", "2e", 0.4029, 0.25, 0.209], ["Pt", "2e", 0.0749, 0.25, 0.6], ["Pt", "2e", 0.158, 0.25, 0.9233], ["Pt", "2e", 0.3744, 0.25, 0.7976], ["Pt", "2e", 0.7022, 0.25, 0.6294], ["In", "2e", 0.4044, 0.25, 0.5401], ["In", "2e", 0.6464, 0.25, 0.0557], ["In", "2e", 0.774, 0.25, 0.4005], ["In", "2e", 0.8809, 0.25, 0.923]], "relaxed_in": "r²SCAN", "before_relaxation": {"source": "a guess, made by putting other elements into another crystal's structure, and relaxing or resizing it with learned potentials", "space_group": "P2_1/m", "cell": {"a": 10.33, "b": 4.494, "c": 10.369, "beta": 116.94}, "sites": [["La", "2e", 0.0454, 0.25, 0.291], ["La", "2e", 0.4013, 0.25, 0.2103], ["Pt", "2e", 0.0679, 0.25, 0.5946], ["Pt", "2e", 0.1626, 0.25, 0.9259], ["Pt", "2e", 0.3687, 0.25, 0.7955], ["Pt", "2e", 0.7026, 0.25, 0.6312], ["In", "2e", 0.4047, 0.25, 0.5419], ["In", "2e", 0.6425, 0.25, 0.0514], ["In", "2e", 0.7724, 0.25, 0.3983], ["In", "2e", 0.8833, 0.25, 0.9239]]}}, "values": {"formation_energy_eV_per_atom": -0.937, "energy_above_hull_meV_per_atom": 0, "cohesive_energy_eV_per_atom": 4.95, "band_gap_eV": 0.0, "states_at_fermi_level_per_eV_per_atom": 0.38, "unenhanced_sommerfeld_coefficient_mJ_per_K2_per_mol_of_atoms": 0.89, "density_g_per_cm3": 11.68, "volume_Å3_per_atom": 21.57, "magnetic_order": "none", "formation_energy_with_spin_orbit_eV_per_atom": -0.911, "band_gap_with_spin_orbit_eV": 0.0, "states_at_fermi_level_with_spin_orbit_per_eV_per_atom": 0.39, "dimensions_of_bonding": 3, "is_polar": false, "nearest_neighbours_Å": {"Pt–In": 2.74, "La–Pt": 2.88}, "neighbours": {"La1": "7 Pt at 3.03 to 3.27 Å and 8 In at 3.39 to 3.71 Å", "La2": "5 Pt (1 at 2.88, 2 at 3.25 and 2 at 3.28 Å) and 9 In at 3.33 to 3.55 Å", "Pt1": "3 In (2 at 2.75 and 1 at 2.84 Å), 4 Pt (1 at 2.83, 2 at 2.98 and 1 at 3.05 Å) and 3 La (2 at 3.03 and 1 at 3.07 Å)", "Pt2": "5 In (1 at 2.87, 2 at 2.90 and 2 at 2.98 Å), 3 La (1 at 2.88 and 2 at 3.19 Å) and 2 Pt at 3.05 and 3.07 Å", "Pt3": "6 In at 2.79 to 2.96 Å, 2 Pt at 2.83 and 3.07 Å and 2 La at 3.25 Å", "Pt4": "5 In (1 at 2.74, 2 at 2.76 and 2 at 2.79 Å) and 4 La (2 at 3.27 and 2 at 3.28 Å)", "In1": "4 Pt (2 at 2.76, 1 at 2.79 and 1 at 2.82 Å), 4 In (2 at 3.16 and 2 at 3.35 Å) and 4 La (2 at 3.33 and 2 at 3.42 Å)", "In2": "5 Pt (2 at 2.79, 1 at 2.86 and 2 at 2.98 Å), 4 In (1 at 3.19, 1 at 3.30 and 2 at 3.53 Å) and 4 La (2 at 3.41, 1 at 3.55 and 1 at 3.71 Å)", "In3": "6 Pt at 2.75 to 2.96 Å, 3 In (2 at 3.16 and 1 at 3.19 Å) and 2 La at 3.43 and 3.48 Å", "In4": "4 Pt (1 at 2.74, 1 at 2.87 and 2 at 2.90 Å), 3 In (2 at 3.18 and 1 at 3.30 Å) and 5 La (1 at 3.39, 2 at 3.46 and 2 at 3.49 Å) [distorted cuboctahedron]"}, "lowest_mixture_of_other_formulas": [{"formula": "La2Pt3In4", "space_group": "Pnma", "share_of_atoms": 0.6, "formation_energy_eV_per_atom": -0.954, "structure_is_by_analogy": true}, {"formula": "LaPt3In2", "space_group": "Pnma", "share_of_atoms": 0.4, "formation_energy_eV_per_atom": -0.899, "structure_is_by_analogy": true}], "energy_above_that_mixture_meV_per_atom": -5}, "notes_on_the_results": {"notes": ["The relaxed crystal is itself among the listed phases, one built by analogy with a form of PrPt₂In₂.", "No lower state came from starting with parallel spins."]}, "run_times": {"relaxation_and_ground_state": ["The learned potential PET-MAD, first guess at the structure, which DFT may not use (20 atoms): 17 s on 4 vCPUs (AMD EPYC).", "Our DFT code, r²SCAN single point (20 atoms, 24 k-points, spin-polarised): 35 s on 4 vCPUs (Intel Xeon).", "Our DFT code, r²SCAN single point, 4 runs (20 atoms): from 19 s (80 k-points, light settings) to 39 s (210 k-points) on 16 vCPUs (Intel Xeon), summing to 1.9 min.", "Our DFT code, r²SCAN relaxation (20 atoms, 100 k-points, 6 steps): 42 s on 16 vCPUs (Intel Xeon).", "Our DFT code, r²SCAN single point with band energies (20 atoms, 120 k-points, bands at 167 k-points): 99 s on 16 vCPUs (Intel Xeon).", "Our DFT code, r²SCAN single point with density of states (20 atoms, 48 k-points, 384-point k-mesh for the density of states): 27 s on 16 vCPUs (Intel Xeon).", "Our DFT code, r²SCAN+SOC single point with density of states (20 atoms, 48 k-points, 384-point k-mesh for the density of states): 2.4 min on 16 vCPUs (Intel Xeon).", "Together these used 2.0 vCPU-hours."]}}